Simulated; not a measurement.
{"formula": "Hf3ZrO8", "space_group": "P-1", "property": "point defect", "of": {"defect": "Hf on Zr's site"}, "method": {"name": "r²SCAN supercell at one k-point, searched from several starting structures in PBEsol, corrected for its size, and set against HSE06's band edges", "program": "VASP 6.6.1, with our DFT code for the band edges and the permittivity, and pydefect 0.10.1 for the correction", "known_error": "This sort of defect wasn't checked systematically, but donors' levels deeper than 0.1 eV were 0.4 eV from measured ones on average, and anion vacancies' 0.6 eV; formation energies were 0.5 eV off for Schottky and Frenkel pairs, nearly all in halides, and a like calculation of neutral oxygen vacancies was 0.8 eV off."}, "notes": ["Charges from +2 to −2 were calculated, in a supercell of 96 atoms whose images lie 10.6 Å apart. There, at one mean-value k-point, away from Γ, VASP relaxed 15 defect structures with PBEsol, and then, with r²SCAN, the best at each charge that the defect held. A relaxation stops, often at its first step in the second functional, once it is predicted to gain under 4 meV more in the first or 8 meV in the second, and that gain is counted. One that runs out of steps may have up to 50 meV left. The size correction (after Kumagai and Oba) uses a static permittivity of 15 to 21 by axis.", "Where Hf has a partly filled d or f shell, its levels are less sure, since r²SCAN misplaces such a shell.", "O₂ is taken as no richer than at 1000 K and 1 bar, and all else is at 0 K.", "The remaining notes are on the crystal's structure and ground state.", "The gap in r²SCAN is typically 20 to 30% too narrow, by our tests."], "caution": "Some of these results are doubtful; see the notes after them.", "values": {"host_band_gap_eV": 5.51, "stable_charges": [0], "further_charges_may_be_stable": true, "transition_levels": [], "formation_energy_with_fermi_level_at_valence_band_top_eV": {"0": -0.19}, "formation_energy_with_fermi_level_in_mid_gap_eV": -0.19, "growth_for_these_energies": {"favours_the_defect": "most", "chemical_potentials_from_elements_at_0_K_eV": {"Hf": -9.21, "Zr": -9.03}, "in_equilibrium_with": ["solid HfO₂ from the Materials Project"]}}, "structure": {"cell": {"a": 5.124, "b": 5.304, "c": 10.385, "alpha": 89.94, "beta": 89.92, "gamma": 80.54}, "sites": [["Hf", "2i", 0.2232, 0.2082, 0.4791], ["Hf", "2i", 0.2236, 0.2084, 0.9794], ["Hf", "2i", 0.2244, 0.7089, 0.7712], ["Zr", "2i", 0.224, 0.7088, 0.2711], ["O", "2i", 0.0497, 0.9791, 0.1281], ["O", "2i", 0.0504, 0.4769, 0.1206], ["O", "2i", 0.0526, 0.9777, 0.6284], ["O", "2i", 0.0536, 0.4797, 0.6207], ["O", "2i", 0.4289, 0.3458, 0.8335], ["O", "2i", 0.4303, 0.342, 0.3333], ["O", "2i", 0.4306, 0.844, 0.4175], ["O", "2i", 0.4314, 0.8451, 0.9164]], "relaxed_in": "r²SCAN", "starting_structure": "an ordered model of a disordered alloy, made by putting other elements into a structure from the Materials Project or the Crystallography Open Database and relaxing it with the learned potential PET-OMat"}, "ground_state": {"method": "r²SCAN", "program": "our DFT code", "energy_above_hull_meV_per_atom": 0, "magnetic_order": "none"}, "notes_on_the_results": {"notes": ["Its formation energy is below zero at every Fermi level, so either the crystal takes up this defect in bulk, or a competing phase that would limit it isn't listed.", "Aligned by the mean electrostatic potential, HSE06's valence-band top lies 0.69 eV below r²SCAN's, and its conduction-band bottom 0.42 eV above r²SCAN's, whose gap is 4.40 eV with the supercell's settings. These values leave out spin–orbit coupling, which hardly changes the ground state's gap. Unless it is said below, a deep level stays put while those edges move, so its depth changes by that edge's shift.", "The charges' crossing (+2/0) lies 0.38 eV above the valence-band top.", "At a charge of 0, it has 7 O at 2.04 to 2.25 Å, where Zr had 7 O at 2.05 to 2.26 Å. At a charge of +2, it has 7 O at 2.04 to 2.30 Å, where Zr had 7 O at 2.05 to 2.26 Å, and one O atom has moved 0.9 Å off its site. At a charge of +1 the defect has the localised hole. 61% of its orbital is on one O, with 14% in all on two more O nearby. The first O's 3 bonds to Hf, of 2.04 to 2.14 Å, lengthen by between 0.08 and 0.12 Å.", "The following capture's numbers are only for information, and aren't settled, since the energy of one of its two charges isn't. At a charge of +1 the defect can capture an electron from the conduction-band bottom, which frees 5.09 eV. The atoms then move, by 2.5 amu^½ Å in mass-weighted distance, and give 0.91 eV to phonons, so the emission peaks at 4.18 eV. Of that relaxation, 0.28 eV is the correction for the cell's size, mostly for the ions' polarisation beyond it. The motion and its forces are only those within the cell. By the forces that set off that motion, the phonons' mean energy is 51 meV, and so the Huang–Rhys factor is 18. That makes the band 0.51 eV wide at half its height in the cold, and 0.58 eV at 300 K. The two states' parabolas cross 4.8 eV up, which is the classical barrier to capture without light. Any error in HSE06's gap passes into these energies.", "A hole traps itself beside it by 0.43 eV, and in the perfect crystal by 0.39 eV, so the defect hardly binds it, and the energy and levels at a charge of +1 aren't counted. Whether a charge more positive than 0 is stable isn't known, since that turns on an energy that this method can't give.", "These numbers aren't settled, and are only for information. With the Fermi level at the valence-band top, the formation energy came out at −0.94 eV at a charge of +2 and −0.62 eV at +1. A localised carrier's energy is from an orbital of the distorted cell without it, and moves with its band edge from r²SCAN to HSE06. Counted from the valence-band top, the runs put the level (+2/+1) at 0.33 eV and the level (+1/0) at 0.43 eV.", "An electron that might trap itself beside it wasn't sought. This Hf has no valence electron left to give once the defect's charge is 0, so at +2 the further holes are on the host's atoms, some of which may have formed a new bond. Only the nearest neighbours are listed, so longer bonds may be left out. HSE06 often makes so wide a gap too narrow, by a few tenths of an eV or, in the widest, by over 2 eV, so levels may lie further from one edge or both than is given, and one just inside the true gap may be missed. The edges' error also passes into the formation energies of charged states, and of those with a shallow or localised carrier."]}, "run_times": {"this_property": ["Our DFT code, r²SCAN single point (24 atoms, 40 k-points): 18 s on 4 vCPUs (AMD EPYC).", "Our DFT code, HSE06 single point with band energies (24 atoms, 18 k-points, bands at 2 k-points): 1.8 min on 16 vCPUs (AMD EPYC).", "Our DFT code, r²SCAN single point with band energies (24 atoms, 72 k-points, bands at 4 k-points): 12 s on 16 vCPUs (AMD EPYC).", "Our DFT code, r²SCAN DFPT Γ-point phonons, permittivity and Born charges with their ground state (24 atoms, 40 k-points, further k-points of its own for the field's response): 94 s on 16 vCPUs (AMD EPYC).", "pydefect, finite-size charge corrections, 20 runs: 2 to 7 s each on 4 vCPUs (AMD EPYC), summing to 63 s.", "Its runs, timed or not, include those on the perfect crystal, and any on an element, but not those behind its hull of competing phases."]}}